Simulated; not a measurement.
{"formula": "C12H8CuN4O2", "space_group": "P-1", "property": "electric field gradients and quadrupole couplings", "method": {"name": "r²SCAN+rVV10", "program": "dft", "known_error": "In our tests on 74 crystals, none a known magnet or with a U, 83 quadrupole couplings lay typically 10% from the measured ones, but small ones can be far off, and in four salts with nearly degenerate d orbitals Fe's Mössbauer splittings were mostly 1.6 to 3 times too large."}, "notes": ["The gradients are for atoms at rest. Vzz is the tensor's principal value of largest size. A coupling is the size of eQVzz/h, for the isotope's tabulated quadrupole moment Q (Stone, IAEA, INDC(NDS)-0833, 2021). A site's number counts its element's sites in the structure's order.", "The gradients are those of the magnetic state, whose order, uneven filling of the orbitals or slight distortion can give a site a gradient or an asymmetry that the structure's symmetry forbids. Where it makes a site's atoms differ, the largest is given. An NQR line leaves out the hyperfine field of that order, which would split it.", "Our tests had no ²H, and no ¹⁴N in a molecule. Where water or a CH₃, NH₃ or NH₄ group turns, a measured coupling is an average, and can be far smaller.", "The remaining notes are on the crystal's structure and ground state.", "Without a U, the gap in r²SCAN+rVV10 of a compound with moments on an open d shell can be several times too narrow.", "r²SCAN+rVV10 can choose the wrong magnetic order, or give one to a crystal that really has none."], "caution": "Some of these results are doubtful; see the notes after them.", "values": {"sites": {"Cu": {"Vzz_1e21_V_per_m2": -7.31, "asymmetry": 0.12, "Vzz_axis": "at 86° to its shortest bond (to N)", "isotope": "63Cu", "quadrupole_coupling_size_MHz": 38.9, "highest_NQR_line_MHz": 19.5}, "C1": {"Vzz_1e21_V_per_m2": 3.03, "asymmetry": 0.06}, "C2": {"Vzz_1e21_V_per_m2": 3.53, "asymmetry": 0.84}, "C3": {"Vzz_1e21_V_per_m2": 3.86, "asymmetry": 0.08}, "C4": {"Vzz_1e21_V_per_m2": 2.33, "asymmetry": 0.97}, "C5": {"Vzz_1e21_V_per_m2": 2.98, "asymmetry": 0.19}, "C6": {"Vzz_1e21_V_per_m2": -2.3, "asymmetry": 0.99}, "C7": {"Vzz_1e21_V_per_m2": 3.11, "asymmetry": 0.16}, "C8": {"Vzz_1e21_V_per_m2": 3.25, "asymmetry": 0.86}, "C9": {"Vzz_1e21_V_per_m2": -3.22, "asymmetry": 0.17}, "C10": {"Vzz_1e21_V_per_m2": 3.93, "asymmetry": 0.02}, "C11": {"Vzz_1e21_V_per_m2": 3.19, "asymmetry": 0.08}, "C12": {"Vzz_1e21_V_per_m2": -3.29, "asymmetry": 0.24}, "O1": {"Vzz_1e21_V_per_m2": 9.31, "asymmetry": 0.15, "isotope": "17O", "quadrupole_coupling_size_MHz": 5.77, "highest_NQR_line_MHz": 1.72}, "O2": {"Vzz_1e21_V_per_m2": 9.24, "asymmetry": 0.21, "isotope": "17O", "quadrupole_coupling_size_MHz": 5.72, "highest_NQR_line_MHz": 1.7}, "N1": {"Vzz_1e21_V_per_m2": 1.19, "asymmetry": 0.72, "isotope": "14N", "quadrupole_coupling_size_MHz": 0.588, "highest_NQR_line_MHz": 0.547}, "N2": {"Vzz_1e21_V_per_m2": -5.88, "asymmetry": 0.04, "isotope": "14N", "quadrupole_coupling_size_MHz": 2.91, "highest_NQR_line_MHz": 2.21}, "N3": {"Vzz_1e21_V_per_m2": -6.03, "asymmetry": 0.09, "isotope": "14N", "quadrupole_coupling_size_MHz": 2.98, "highest_NQR_line_MHz": 2.3}, "N4": {"Vzz_1e21_V_per_m2": 1.43, "asymmetry": 0.34, "isotope": "14N", "quadrupole_coupling_size_MHz": 0.705, "highest_NQR_line_MHz": 0.589}, "H1": {"Vzz_1e21_V_per_m2": 2.81, "asymmetry": 0.07, "isotope": "2H", "quadrupole_coupling_size_MHz": 0.195, "highest_NQR_line_MHz": 0.149}, "H2": {"Vzz_1e21_V_per_m2": 2.86, "asymmetry": 0.03, "isotope": "2H", "quadrupole_coupling_size_MHz": 0.198, "highest_NQR_line_MHz": 0.15}, "H3": {"Vzz_1e21_V_per_m2": 2.81, "asymmetry": 0.07, "isotope": "2H", "quadrupole_coupling_size_MHz": 0.194, "highest_NQR_line_MHz": 0.149}, "H4": {"Vzz_1e21_V_per_m2": 2.79, "asymmetry": 0.06, "isotope": "2H", "quadrupole_coupling_size_MHz": 0.193, "highest_NQR_line_MHz": 0.147}, "H5": {"Vzz_1e21_V_per_m2": 2.78, "asymmetry": 0.05, "isotope": "2H", "quadrupole_coupling_size_MHz": 0.192, "highest_NQR_line_MHz": 0.146}, "H6": {"Vzz_1e21_V_per_m2": 2.82, "asymmetry": 0.05, "isotope": "2H", "quadrupole_coupling_size_MHz": 0.195, "highest_NQR_line_MHz": 0.149}, "H7": {"Vzz_1e21_V_per_m2": 2.88, "asymmetry": 0.04, "isotope": "2H", "quadrupole_coupling_size_MHz": 0.199, "highest_NQR_line_MHz": 0.151}, "H8": {"Vzz_1e21_V_per_m2": 2.87, "asymmetry": 0.06, "isotope": "2H", "quadrupole_coupling_size_MHz": 0.199, "highest_NQR_line_MHz": 0.152}}}, "structure": {"cell": {"a": 6.49, "b": 9.824, "c": 10.204, "alpha": 116.19, "beta": 98.35, "gamma": 103.57}, "sites": [["Cu", "2i", 0.2258, 0.1595, 0.0628], ["C", "2i", 0.2031, 0.1467, 0.4738], ["C", "2i", 0.2126, 0.1059, 0.3267], ["C", "2i", 0.2049, 0.3004, 0.5696], ["C", "2i", 0.2253, 0.3597, 0.3677], ["C", "2i", 0.2159, 0.4089, 0.5163], ["C", "2i", 0.24, 0.4631, 0.2985], ["C", "2i", 0.2553, 0.6237, 0.3757], ["C", "2i", 0.2573, 0.4744, 0.0781], ["C", "2i", 0.2634, 0.8328, 0.9165], ["C", "2i", 0.2711, 0.7105, 0.299], ["C", "2i", 0.271, 0.635, 0.1475], ["C", "2i", 0.3034, 0.0519, 0.7676], ["O", "2i", 0.3107, 0.7211, 0.8333], ["O", "2i", 0.3484, 0.9628, 0.6595], ["N", "2i", 0.209, 0.9384, 1.0022], ["N", "2i", 0.2238, 0.2099, 0.2754], ["N", "2i", 0.2424, 0.391, 0.1518], ["N", "2i", 0.2565, 0.1453, 0.8717], ["H", "2i", 0.1986, 0.0598, 0.5123], ["H", "2i", 0.2003, 0.3366, 0.6858], ["H", "2i", 0.2117, -0.0115, 0.2458], ["H", "2i", 0.2199, 0.5298, 0.5904], ["H", "2i", 0.2592, 0.408, 0.961], ["H", "2i", 0.2597, 0.6827, 0.4946], ["H", "2i", 0.2884, 0.8368, 0.3591], ["H", "2i", 0.2845, 0.6984, 0.0835]], "relaxed_in": "r²SCAN+rVV10", "starting_structure": "a measured one from the Crystallography Open Database"}, "ground_state": {"method": "r²SCAN+rVV10", "program": "dft", "energy_above_hull_meV_per_atom": 230, "magnetic_order": "ferromagnetic", "kind_of_order_is_decided_in_this_method": false}, "notes_on_the_results": {"notes": ["By Löwdin's projections, Cu's d orbitals hold 9.30 electrons, and dxy + dx²−y² − (dxz + dyz)/2 − dz² is −0.56, with z along the axis of Vzz. These counts move charge from anions to cations, so they compare only between sites with like neighbours, and to about 0.03 electron. A positive imbalance makes Vzz more positive, but uneven p orbitals, which aren't counted, often outweigh it.", "Where the asymmetry is near 1, Vzz's sign and axis say little.", "The remaining notes are on the crystal's structure and ground state.", "Its volume ends 5% smaller than in the measured structure from which it began. The calculation leaves out thermal and zero-point expansion.", "The magnetic order is undecided, since the lowest states are too close to rank with confidence.", "The gap depends on the order: in r²SCAN+rVV10 and on the same k-points, another state, with opposed spins and no net moment, has a gap that is 0.06 eV wider."]}, "run_times": {"this_property": ["r²SCAN+rVV10 single point with electric field gradients (54 atoms, 96 k-points, spin-polarised): 1.9 min on 16 vCPUs (AMD EPYC).", "r²SCAN+rVV10 single point (54 atoms, 96 k-points, spin-polarised): 2.2 min on 16 vCPUs (AMD EPYC).", "Together these used 65 vCPU-minutes."]}}